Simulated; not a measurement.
{"formula": "Mg3CoBr8", "space_group": "R-3m", "property": "band gap", "method": {"name": "HSE06, without phonons or spin–orbit coupling", "program": "dft", "known_error": "In our tests on 44 magnetic insulators of 3d metals, HSE06 missed the measured gap, mostly an edge of absorption, by 0.7 eV on average, and was usually too wide."}, "notes": ["Whether the gap is direct is judged in the zone of the magnetic cell, which is twice as large as the crystal's primitive cell and folds its bands.", "Excitations within a partly filled d shell can absorb light far below this gap.", "The remaining notes are on the crystal's structure and ground state.", "r²SCAN+U+rVV10 can choose the wrong magnetic order, or give one to a crystal that really has none."], "structure": {"cell": {"a": 7.612, "c": 18.736}, "sites": [["Mg", "9d", 0.5, 0, 0.5], ["Co", "3b", 0, 0, 0.5], ["Br", "6c", 0, 0, 0.2468], ["Br", "18h", 0.1641, 0.8359, 0.5789]], "relaxed_in": "r²SCAN+U+rVV10 (U = 2.3 eV on Co)", "starting_structure": "a calculated one from the Alexandria database"}, "values": {"band_gap_eV": 3.77, "gap_type": "direct", "least_direct_gap_eV": 3.77, "sizes_of_the_largest_moments_within_atomic_spheres_μB": {"Co": 2.69}}, "ground_state": {"method": "r²SCAN+U+rVV10", "program": "dft", "energy_above_hull_meV_per_atom": 3, "band_gap_eV": 2.83, "magnetic_order": "antiferromagnetic"}, "notes_on_the_results": {"notes": ["The remaining notes are on the crystal's structure and ground state.", "The crystal's relaxation began in space group C2/m with 12 atoms in the primitive cell, and ended within 0.03 Å of the higher symmetry of space group R-3m."]}, "run_times": {"this_property": ["HSE06 single point with band energies (24 atoms, 12 k-points, bands at 6 k-points, spin-polarised): 1.8 min on 16 vCPUs (Intel Xeon)."]}}